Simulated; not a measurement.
{"formula": "CsRb2Tl3Cl6", "space_group": "C2/m", "property": "Bader charges", "method": {"name": "r²SCAN+rVV10, with Bader's analysis of the density", "program": "our DFT code", "known_error": "In our tests on over 100 crystals, our DFT code's and VASP's mean charges of an element differed by 0.01 e in the median, and by about 0.3 e at most, in perchlorates, where our DFT code's match a calculation with all the electrons."}, "notes": ["A Bader charge is not an oxidation state: in a salt it's usually smaller, and in an alloy it also counts how the atoms share the space.", "Our own script averages the atoms' charges, and gives any maximum of the density on a bond between two like atoms of a non-metal or metalloid to those atoms.", "The values leave out spin–orbit coupling.", "The remaining notes are on the crystal's structure and ground state.", "Without spin–orbit coupling, the gap in r²SCAN+rVV10 of a halide of Tl or Pb is typically about 10% too narrow.", "With spin–orbit coupling a gap in r²SCAN+rVV10 is usually too narrow, so it needn't be nearer the real one than the gap without."], "values": {"mean_charges_e": {"Cs": 0.85, "Rb": 0.85, "Tl": 0.73, "Cl": -0.79}, "mean_basin_volumes_Å3": {"Cs": 38.1, "Rb": 28.6, "Tl": 33.4, "Cl": 36.1}}, "structure": {"cell": {"a": 19.996, "b": 4.617, "c": 9.203, "beta": 102.21}, "sites": [["Cs", "2a", 0, 0, 0], ["Rb", "4i", 0.3321, 0, 0.6587], ["Tl", "2c", 0, 0, 0.5], ["Tl", "4i", 0.3339, 0, 0.1638], ["Cl", "4i", 0.1663, 0, 0.5935], ["Cl", "4i", 0.1749, 0, 0.0924], ["Cl", "4i", 0.4977, 0, 0.7331]], "relaxed_in": "r²SCAN+rVV10", "starting_structure": "a calculated one from the Alexandria database"}, "ground_state": {"method": "r²SCAN+rVV10", "program": "our DFT code", "energy_above_hull_meV_per_atom": 34, "magnetic_order": "none"}, "run_times": {"this_property": ["Our DFT code, r²SCAN+rVV10 single point with Bader charges (12 atoms, 96 k-points): 9 s on 16 vCPUs (AMD EPYC)."]}}